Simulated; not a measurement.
{"material": "amorphous Ge₂₅S₆₇Se₈", "nominal_atomic_percent": {"Ge": 25.0, "S": 67.0, "Se": 8.0}, "how_its_cells_were_made": "A learned potential (a NEP) cooled 6 melts of about 100 atoms (starting temperature 1200 K) at 0.7 K/ps, under 0.3 GPa, and another, PET-MAD, annealed them. VASP, in r²SCAN+rVV10 without spin, then relaxed each glass's atoms and volume at 0 K. The melts were cooled under a load, which was chosen to bring six trial glasses near their measured densities. So fast a quench leaves more disorder than a real glass has, and the composition may really crystallise or unmix.", "cells": 6, "density": {"method": "The volume that VASP's r²SCAN+rVV10 gave after the learned potential's quench.", "known_error": "It was about 4% under the measured density in 32 chalcogenide glasses and films.", "g_per_cm3": 2.67}, "thermal_conductivity": {"method": "Calculated by the harmonic theory of Allen and Feldman, in r²SCAN+rVV10 without spin, by our plane-wave PAW DFT code. That relaxed each cell's atoms again at its volume, to 0.003 eV/Å, and found its force constants by perturbation theory, at 300 eV and Γ. They were interpolated to 4×4×4 wavevectors, with the long-ranged forces of the Born charges. A mode's diffusivity sums its couplings to the others by the heat flux, and we gave that sum's delta function a Gaussian's standard deviation of 0.6 to 0.61 meV, which is four spacings of the lower half of the modes. The modes have Bose–Einstein statistics, and the structure is frozen at every temperature. Anharmonicity, the long free paths of sound waves, any electrons' heat and a film's interfaces are left out.", "known_error": "It usually reads low, and it failed its check on changes. For about 35 chalcogenide glasses and films at room temperature, it gave a median of about 0.75 of the measured value, and 0.6 to 1.15 for eight in ten. Most bulk selenides read about 0.7, as did Ge₂Sb₂Te₅, the best-measured film, while one laboratory's films and two Te-rich glasses mostly read high. It followed the changes among bulk Ge–Ga–Se glasses, but among like tellurides it did worse than assuming none. Other temperatures are unchecked, and many such glasses soften or crystallise below 600 K.", "numerical_tests": "In tests on about ten chalcogenide cells, another k-point moved the value at 300 K by up to 4%, and the recommended 500 eV by about 1% at most. Leaving out the Born charges' forces lowered it by 2 to 6%. VASP's force constants, with our own sum, gave 7% more in one cell. Twice the atoms moved GeSe₂'s by −1 ± 3%.", "cautions": ["Some of these results are doubtful; see the notes after them."], "at_300_k_w_per_m_k": 0.166, "its_standard_error_over_the_cells": 0.007, "by_cell_at_300_k_w_per_m_k": {"1": 0.154, "2": 0.165, "3": 0.198, "4": 0.158, "5": 0.154, "6": 0.167}, "thermal_diffusivity_at_300_k_mm2_per_s": 0.13, "by_temperature_w_per_m_k": {"100 K": 0.136, "150 K": 0.151, "200 K": 0.159, "250 K": 0.163, "300 K": 0.166, "400 K": 0.169, "500 K": 0.171, "600 K": 0.171}, "notes_on_the_results": {"cautions": ["In cell 4, some interpolated modes away from Γ are imaginary, and are left out."]}}, "minimum_thermal_conductivity": {"method": "Cahill and Pohl's formula, for comparison, with the speeds of sound from Voigt's averages of VASP's r²SCAN+rVV10 elastic constants. For those a learned potential proposed how the ions follow a strain.", "known_error": "It reads high. For about 35 chalcogenides, the value at 300 K was a median 1.3 times the measured one, and 1.1 to 2.1 for eight in ten. Such cells' Young's moduli average about 14% under the measured ones, so the speeds are probably a little low.", "longitudinal_and_transverse_speeds_km_per_s": [2.45, 1.3], "at_300_k_w_per_m_k": 0.3, "at_high_temperature_w_per_m_k": 0.3}, "thermodynamics": {"method": "Our harmonic sums over the same r²SCAN+rVV10 modes of our DFT code, at constant volume.", "known_error": "They weren't checked against measurements. They leave out anharmonicity, expansion, the glass transition and the configurational entropy.", "heat_capacity_j_per_g_k": {"100 K": 0.28, "150 K": 0.366, "200 K": 0.421, "250 K": 0.456, "300 K": 0.479, "400 K": 0.504, "500 K": 0.517, "600 K": 0.525}, "vibrational_entropy_at_300_k_j_per_k_and_mole_of_atoms": 31.9, "zero_point_energy_mev_per_atom": 41.8}, "vibrations": {"method": "Our sums over the same harmonic r²SCAN+rVV10 modes and Allen–Feldman diffusivities of our DFT code, with the cells pooled. A participation ratio is 1 where all atoms share a mode's energy equally.", "known_error": "They weren't checked against measurements. In four cells of various glasses, VASP's wavenumbers agreed within about 5 cm⁻¹ (root mean square). So small a cell describes the lowest band poorly, and overstates a localised mode's participation ratio.", "columns": ["per cent of the modes", "their mean diffusivity in mm²/s", "per cent of the conductivity at 300 K", "their mean participation ratio at Γ", "per cent of the infrared intensity at Γ, by the Born charges of every cell"], "by_wavenumber_per_cm": {"0 to 50": [10.2, 0.375, 33.1, 0.42, 0.1], "50 to 100": [15.8, 0.22, 30.0, 0.44, 0.7], "100 to 150": [15.3, 0.138, 17.9, 0.38, 3.5], "150 to 200": [12.1, 0.077, 7.7, 0.28, 5.1], "200 to 250": [5.5, 0.023, 1.0, 0.12, 2.3], "250 to 300": [3.3, 0.005, 0.1, 0.05, 3.9], "300 to 350": [7.7, 0.028, 1.5, 0.11, 18.9], "350 to 400": [15.8, 0.061, 6.4, 0.19, 50.4], "400 to 450": [9.3, 0.034, 2.0, 0.13, 14.1], "450 to 500": [4.2, 0.002, 0.1, 0.03, 0.9], "500 to 550": [0.8, 0.001, 0.0, 0.02, 0.2]}}, "dielectric_response": {"method": "Perturbation theory in r²SCAN+rVV10 by our DFT code, on one shifted k-point, with the ions' part from the harmonic modes at Γ. One soft mode can dominate that part in a cell, so these are medians over every cell.", "known_error": "These weren't checked against measurements, and defect levels in a quenched cell's gap can inflate them. In 99 chalcogenide cells the electronic constant was a median 6% above that of a method in VASP, and the static one 9%.", "electronic_dielectric_constant": 4.41, "static_dielectric_constant": 5.58, "mean_born_charges_e": {"Ge": 2.39, "S": -0.83, "Se": -0.55}}, "run_times": ["r²SCAN+rVV10 relaxation, perturbation theory with a field and Allen–Feldman sums in our DFT code, 6 runs (100 atoms): 565 to 659 s each on 16 vCPUs (AMD EPYC)."]}